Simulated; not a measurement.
{"formula": "Sc4GaTe3", "space_group": "P2/c", "property": "band gap", "method": {"name": "HSE06, without phonons or spin–orbit coupling, but for the values that name the coupling", "program": "dft", "known_error": "In our tests HSE06 closed several narrow gaps, of up to 0.3 eV, and an optical one of 0.75 eV. A zero can also be false where the real crystal has a lower symmetry."}, "notes": ["The calculation keeps the crystal's symmetry, so it could miss a gap that needs orbitals or charges to order, or atoms to pair."], "values": {"band_gap_eV": 0.0, "band_gap_with_spin_orbit_eV": 0.0}, "structure": {"cell": {"a": 7.154, "b": 8.25, "c": 7.089, "beta": 109.28}, "sites": [["Sc", "4g", 0.224, 0.1134, 0.0022], ["Sc", "4g", 0.231, 0.3491, 0.4777], ["Ga", "2e", 0, 0.1197, 0.25], ["Te", "2e", 0, 0.6211, 0.25], ["Te", "2f", 0.5, 0.38, 0.25], ["Te", "2f", 0.5, 0.8759, 0.25]], "relaxed_in": "r²SCAN", "starting_structure": "a calculated one from the Alexandria database"}, "ground_state": {"method": "r²SCAN", "program": "dft", "energy_above_hull_meV_per_atom": 29, "band_gap_eV": 0.0, "band_gap_with_spin_orbit_eV": 0.0, "magnetic_order": "none"}, "notes_on_the_results": {"notes": ["When HSE06 is made self-consistent with spin–orbit coupling, there is still no gap."]}, "run_times": {"this_property": ["HSE06 single point with band energies (16 atoms, 40 k-points, bands at 10 k-points): 5.1 min on 32 vCPUs (AMD EPYC).", "r²SCAN+SOC single point with band energies (16 atoms, 72 k-points, with a search for the band edges over many further k-points): 80 s on 16 vCPUs (AMD EPYC).", "HSE06+SOC single point with band energies (16 atoms, 40 k-points, bands at 5 k-points): 7.8 min on 16 vCPUs (AMD EPYC).", "Together these used 5.1 vCPU-hours."]}}